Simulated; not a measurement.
{"formula": "CaPdIrO6", "space_group": "P-31c", "property": "electric field gradients and quadrupole couplings", "method": {"name": "r²SCAN", "program": "dft", "known_error": "These runs use the DFT code's usual PAW data, as the ground state did."}, "notes": ["The gradients are for atoms at rest. Vzz is the tensor's principal value of largest size. A coupling is the size of eQVzz/h, for the isotope's tabulated quadrupole moment Q (Stone, IAEA, INDC(NDS)-0833, 2021).", "Spin–orbit coupling is left out, which can move the gradients at and beside Ir. In our tests it moved some heavy elements' by next to nothing, and Bi's in Bi₂Se₃ by over half.", "The gradients are those of the magnetic state, whose order, uneven filling of the orbitals or slight distortion can give a site a gradient or an asymmetry that the structure's symmetry forbids. Where it makes a site's atoms differ, the largest is given. An NQR line leaves out the hyperfine field of that order, which would split it.", "The gradient at Ir depends on how its open d shell is filled, which spin–orbit coupling, left out here, can change. In our tests on four salts of Fe with nearly degenerate d orbitals, the splittings were mostly 1.6 to 3 times too large.", "The remaining notes are on the crystal's structure and ground state.", "The magnetic orders were compared without spin–orbit coupling, which is strong on Ir, and can change which is lowest.", "r²SCAN can choose the wrong magnetic order, or give one to a crystal that really has none."], "caution": "The crystal's structure or ground state is in some doubt; see the notes after the results.", "structure": {"cell": {"a": 5.168, "c": 9.963}, "sites": [["Ca", "2b", 0, 0, 0], ["Pd", "2c", "1/3", "2/3", 0.25], ["Ir", "2d", "2/3", "1/3", 0.25], ["O", "12i", 0.0092, 0.3691, 0.6434]], "relaxed_in": "r²SCAN", "starting_structure": "a calculated one from the Alexandria database"}, "values": {"sites": {"Ca": {"Vzz_1e21_V_per_m2": -1.15, "asymmetry": 0.0, "isotope": "43Ca", "quadrupole_coupling_size_MHz": 1.14, "highest_NQR_line_MHz": 0.243}, "Pd": {"Vzz_1e21_V_per_m2": null}, "Ir": {"Vzz_1e21_V_per_m2": 9.29, "asymmetry": 0.0, "Vzz_axis": "along c", "isotope": "191Ir", "quadrupole_coupling_size_MHz": 183, "highest_NQR_line_MHz": 91.7}, "O": {"Vzz_1e21_V_per_m2": -8.49, "asymmetry": 0.77, "isotope": "17O", "quadrupole_coupling_size_MHz": 5.26, "highest_NQR_line_MHz": 1.44}}}, "ground_state": {"method": "r²SCAN", "program": "dft", "energy_above_hull_meV_per_atom": 14, "magnetic_order": "antiferromagnetic"}, "notes_on_the_results": {"notes": ["In 10²¹ V/m², Vzz comes out as −0.77 (asymmetry 0.00) at Pd. That isn't given as a value, since it's what is left of large parts that cancel, on which our codes have disagreed.", "By Löwdin's projections in the DFT code, Ir's d orbitals hold 6.57 electrons, and dxy + dx²−y² − (dxz + dyz)/2 − dz² is −0.01, with z along the axis of Vzz. These counts move charge from anions to cations, so they compare only between sites with like neighbours, and to about 0.03 electron. A positive imbalance makes Vzz more positive, but uneven p orbitals, which aren't counted, often outweigh it.", "The gradient at Ir is less sure than the known error says.", "The remaining notes are on the crystal's structure and ground state.", "Without a U, the gap in r²SCAN of a compound with moments on an open d shell can be several times too narrow."]}, "run_times": {"this_property": ["r²SCAN single point with electric field gradients (18 atoms, 196 k-points, spin-polarised): 2.6 min on 4 vCPUs (Intel Xeon).", "r²SCAN single point (18 atoms, 196 k-points, spin-polarised): 23 s on 16 vCPUs (AMD EPYC).", "Together these used 16 vCPU-minutes."]}}